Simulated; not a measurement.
{"formula": "RbCoBr2F", "space_group": "P2_1/m", "property": "relaxed structure and formation energy", "method": {"name": "r²SCAN+U+rVV10 (U = 2.3 eV on Co)", "program": "dft", "known_error": "On oxides and halides with a U in our tests, it missed measured formation enthalpies by 0.03 eV per atom and volumes by 2% on average. Its competing phases and elements may have used any of our builds. Put on one zero, their energies agreed within 0.13 meV per atom in nine of ten, but about one magnetic run in fifty ended in another state."}, "notes": ["The hull is built from a list of measured and predicted phases of these elements, in the same method. Most of those were relaxed by a learned potential and then loosely by DFT, which in a few left the potential's cell as it was.", "The energies of the metals with a U, and of O₂, F₂ and Cl₂, each have a shift that is fitted to measured formation enthalpies.", "In our tests on fluorides of Cr and Co, the method favoured the metal's higher valence by about 0.2 eV per metal atom, which bears on the energy above the hull.", "A label such as Br1 counts that element's sites, in the structure's order.", "The formation energy is relative to bcc Rb, Co's fitted energy, solid Br₂ and F₂'s fitted energy.", "Our list of phases has no other structure of this formula, so none was compared.", "Its gap is called direct or indirect in the zone of the magnetic cell, which is twice as large as the crystal's primitive cell and folds its bands.", "In our tests on five chlorides and bromides, the gap in r²SCAN with a U was up to 1.5 eV too narrow. We have tested no fluoride, whose gap may be several eV too narrow.", "r²SCAN+U+rVV10 can choose the wrong magnetic order, or give one to a crystal that really has none."], "caution": "Some of these results are doubtful; see the notes after them.", "values": {"formation_energy_eV_per_atom": -1.656, "energy_above_hull_meV_per_atom": 67, "band_gap_eV": 3.11, "gap_is_direct": false, "least_direct_gap_eV": 3.19, "density_g_per_cm3": 4.36, "volume_Å3_per_atom": 24.6, "magnetic_order": "antiferromagnetic", "kind_of_order_is_decided_in_this_method": true, "net_moment_μB_per_formula_unit": 0.0, "dimensions_of_bonding": 3, "is_polar": false, "nearest_neighbours_Å": {"Co–F": 1.91, "Co–Br": 2.58, "Rb–F": 2.65}, "neighbours": {"Rb": "3 F (2 at 2.65 and 1 at 3.11 Å, the nearest two 98° apart) and 6 Br at 3.46 to 3.80 Å [1 more Br at 4.23 Å]", "Co": "1 F at 1.91 Å and 5 Br (2 at 2.58, 1 at 2.64 and 2 at 2.74 Å) [CoFBr₅ octahedron, angles 82 to 102°]", "Br1": "2 Co at 2.58 Å (102° apart) and 3 Rb (1 at 3.46 and 2 at 3.47 Å)", "Br2": "3 Co (1 at 2.64 and 2 at 2.74 Å) and 3 Rb (1 at 3.71 and 2 at 3.80 Å)", "F": "1 Co at 1.91 Å and 3 Rb (2 at 2.65 and 1 at 3.11 Å)"}, "shortest_distances_of_other_pairs_Å": {"Co–Co": 3.85, "Rb–Co": 3.91, "Rb–Rb": 4.0}, "lowest_mixture_of_other_formulas": [{"formula": "Rb2CoBr4", "space_group": "P2_1/m", "share_of_atoms": 0.7, "formation_energy_eV_per_atom": -1.459, "structure_is_by_analogy": true}, {"formula": "CoF2", "space_group": "P4_2/mnm", "share_of_atoms": 0.3, "formation_energy_eV_per_atom": -2.341, "structure_is_from": "the Materials Project"}], "energy_above_that_mixture_meV_per_atom": 67}, "structure": {"cell": {"a": 7.676, "b": 3.997, "c": 8.379, "beta": 106.87}, "sites": [["Rb", "2e", 0.1315, 0.25, 0.3289], ["Co", "2e", 0.3534, 0.25, 0.8127], ["Br", "2e", 0.5912, 0.25, 0.3613], ["Br", "2e", 0.701, 0.25, -0.0172], ["F", "2e", 0.1006, 0.25, 0.6907]], "relaxed_in": "r²SCAN+U+rVV10 (U = 2.3 eV on Co)", "before_relaxation": {"source": "a calculated one from the Alexandria database", "space_group": "P2_1/m", "cell": {"a": 7.914, "b": 4.017, "c": 9.441, "beta": 112.18}, "sites": [["Rb", "2e", 0.1306, 0.25, 0.3674], ["Co", "2e", 0.3677, 0.25, 0.8164], ["Br", "2e", 0.5559, 0.25, 0.3335], ["Br", "2e", 0.7017, 0.25, 0.0198], ["F", "2e", 0.114, 0.25, 0.672]]}}, "notes_on_the_results": {"notes": ["DFT reaches this structure both by itself and after a learned potential has taken the relaxation's first steps. No distortion of lower symmetry was looked for, except any that an order of spins or orbitals brings, so the crystal may be unstable against one.", "Through its 5 Br and 1 F, Co shares edges with 4 Co. That count leaves out Rb.", "Occupations of the d shells' natural orbitals, out of 1 for each spin, with U = 2.3 eV on Co: Co, majority 1.00 × 4, 0.99 and minority 1.00, 0.99, 0.14, 0.12, 0.04.", "The electrons with a U may settle in several states, and this is the lowest that a search found in this cell."]}, "run_times": {"relaxation_and_ground_state": ["The learned potential PET-OMat, first guess at the structure, which DFT may not use (10 atoms): 8 s on 4 vCPUs (AMD EPYC).", "r²SCAN+U+rVV10 single point, 21 runs: from 13 s (10 atoms, 30 k-points, light settings) to 54 s (20 atoms, 15 k-points, spin-polarised, light settings) on 4 vCPUs (Intel Xeon), summing to 12 min.", "r²SCAN+U+rVV10 single point, 9 runs (spin-polarised): from 4 s (10 atoms, 72 k-points, light settings) to 17 s (20 atoms, 30 k-points, light settings) on 16 vCPUs, summing to 94 s.", "r²SCAN+U+rVV10 search for the lowest filling of the orbitals, 3 runs (spin-polarised, light settings): from 1.7 min (10 atoms, 12 k-points) to 4.5 min (20 atoms, 6 k-points) on 4 vCPUs (Intel Xeon), summing to 8.6 min.", "r²SCAN+U+rVV10 relaxation, 4 runs (10 atoms, spin-polarised): from 12 s (36 k-points, 2 steps) to 54 s (36 k-points, 10 steps) on 16 vCPUs (Intel Xeon), summing to 1.9 min.", "r²SCAN+U+rVV10 single point with band energies, 2 runs (20 atoms, 84 k-points, spin-polarised): 38 s (bands at 54 k-points) and 51 s (bands at 36 k-points) on 16 vCPUs (Intel Xeon).", "Together these used 2.7 vCPU-hours."]}}